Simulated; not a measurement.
{"formula": "ScPt3", "space_group": "Pm-3m", "property": "relaxed structure and ground state", "method": {"name": "revPBE+D3", "program": "dft", "in_general": "The crystal is relaxed with density functional theory in a plane-wave PAW code, using revPBE+D3, with spin. That is revPBE, a GGA functional, with the D3(BJ) correction for dispersion forces. DFT starts from a learned potential's guess (PET-MAD or PET-OMat) where that lies near the starting structure, and from the starting structure too where the guess goes far. A few collinear magnetic orders are tried wherever a moment survives, and the relaxation keeps the starting symmetry unless such an order lowers it. All this is at 0 K, for perfectly ordered crystals, without zero-point energy, spin–orbit coupling or a Hubbard U."}, "structure": {"cell": {"a": 3.935}, "sites": [["Sc", "1a", 0, 0, 0], ["Pt", "3c", 0, 0.5, 0.5]], "relaxed_in": "revPBE+D3", "starting_structure": "a measured one from the Crystallography Open Database", "before_relaxation": {"space_group": "Pm-3m", "cell": {"a": 3.954}, "sites": [["Sc", "1a", 0, 0, 0], ["Pt", "3c", 0, 0.5, 0.5]]}}, "values": {"volume_Å3_per_atom": 15.23, "density_g_per_cm3": 17.18, "formation_energy_eV_per_atom": -1.094, "band_gap_eV": 0.0, "magnetic_order": "none"}, "measured": ["Measured at an unlisted temperature: a = 3.954 Å (Bronger, Journal of the Less-Common Metals 12, 63, 1967; COD 1523300). The relaxed volume is 1.4% smaller."], "notes_on_the_results": {"notes": ["Relaxed ScPt₃: space group Pm-3m, 4 atoms in the primitive cell, 15.23 Å³ per atom, 17.18 g/cm³", "Neighbours: Sc has 12 Pt at 2.78 Å [cuboctahedron]. Pt has 4 Sc at 2.78 Å and 8 Pt at 2.78 Å [cuboctahedron]. The shortest Sc–Sc distance is 3.93 Å.", "Formation energy: −1.094 eV per atom, from hcp Sc (space group P6_3/mmc) and fcc Pt (space group Fm-3m).", "Magnetism: no moments. No lower state came from starting with parallel spins.", "Band gap (revPBE+D3): none, so it is a metal. The density of states at the Fermi level, averaged over about 0.1 eV, is 0.71 per eV per atom."]}, "run_times": {"this_calculation": ["revPBE+D3 single point, 4 runs (4 atoms): from 3 s (128 k-points, spin-polarised) to 10 s (500 k-points, spin-polarised, light settings) on 4 vCPUs, summing to 24 s.", "revPBE+D3 relaxation, 2 runs (4 atoms): 5 s (686 k-points, 6 steps) and 27 s (3,456 k-points, 5 steps) on 4 vCPUs.", "revPBE+D3 single point with band energies (4 atoms, 686 k-points, bands at 140 k-points): 4 s on 4 vCPUs (AMD EPYC).", "s-dftd3, D3 dispersion energies at several volumes (4 atoms): 1 s on 4 vCPUs (AMD EPYC).", "Together these used 4.1 vCPU-minutes."]}}